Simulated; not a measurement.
{"formula": "HfMn6GaGe5", "space_group": "P6mm", "property": "electric field gradients and quadrupole couplings", "method": {"name": "r²SCAN", "program": "dft", "known_error": "In our tests on 74 crystals, none a known magnet or with a U, 83 quadrupole couplings lay typically 10% from the measured ones, but small ones can be far off, and in four salts with nearly degenerate d orbitals Fe's Mössbauer splittings were mostly 1.6 to 3 times too large."}, "notes": ["The gradients are for atoms at rest. Vzz is the tensor's principal value of largest size. A coupling is the size of eQVzz/h, for the isotope's tabulated quadrupole moment Q (Stone, IAEA, INDC(NDS)-0833, 2021). A site's number counts its element's sites in the structure's order.", "Spin–orbit coupling is left out, which can move the gradients at and beside Hf. In our tests it moved some heavy elements' by next to nothing, and Bi's in Bi₂Se₃ by over half.", "The gradients are those of the magnetic state, whose order, uneven filling of the orbitals or slight distortion can give a site a gradient or an asymmetry that the structure's symmetry forbids. Where it makes a site's atoms differ, the largest is given. An NQR line leaves out the hyperfine field of that order, which would split it.", "The remaining notes are on the crystal's structure and ground state.", "r²SCAN can give a metal moments that are too large, or that the real one lacks, and can choose the wrong order."], "values": {"sites": {"Hf": {"Vzz_1e21_V_per_m2": -6.69, "asymmetry": 0.0, "isotope": "177Hf", "quadrupole_coupling_size_MHz": 545, "highest_NQR_line_MHz": 117}, "Mn1": {"Vzz_1e21_V_per_m2": 4.81, "asymmetry": 0.73, "isotope": "55Mn", "quadrupole_coupling_size_MHz": 38.4, "highest_NQR_line_MHz": 10.6}, "Mn2": {"Vzz_1e21_V_per_m2": -4.81, "asymmetry": 0.56, "isotope": "55Mn", "quadrupole_coupling_size_MHz": 38.4, "highest_NQR_line_MHz": 10.9}, "Ga": {"Vzz_1e21_V_per_m2": -1.18, "asymmetry": 0.0, "Vzz_axis": "along c (along its bonds to Ge and Hf)", "isotope": "69Ga", "quadrupole_coupling_size_MHz": 4.9, "highest_NQR_line_MHz": 2.45}, "Ge1": {"Vzz_1e21_V_per_m2": -7.49, "asymmetry": 0.0, "isotope": "73Ge", "quadrupole_coupling_size_MHz": 35.5, "highest_NQR_line_MHz": 5.91}, "Ge2": {"Vzz_1e21_V_per_m2": -17.8, "asymmetry": 0.0, "isotope": "73Ge", "quadrupole_coupling_size_MHz": 84.2, "highest_NQR_line_MHz": 14.0}, "Ge3": {"Vzz_1e21_V_per_m2": -10.7, "asymmetry": 0.0, "isotope": "73Ge", "quadrupole_coupling_size_MHz": 50.7, "highest_NQR_line_MHz": 8.45}}}, "structure": {"cell": {"a": 5.118, "c": 8.096}, "sites": [["Hf", "1a", 0, 0, 0], ["Mn", "3c", 0.5, 0, 0.2409], ["Mn", "3c", 0.5, 0, 0.7448], ["Ga", "1a", 0, 0, 0.3407], ["Ge", "1a", 0, 0, 0.6602], ["Ge", "2b", "1/3", "2/3", 0.4907], ["Ge", "2b", "1/3", "2/3", 0.9936]], "relaxed_in": "r²SCAN", "starting_structure": "a calculated one, made by putting other elements into a structure from the Materials Project or the Crystallography Open Database and relaxing it with the learned potential PET-OMat"}, "ground_state": {"method": "r²SCAN", "program": "dft", "energy_above_hull_meV_per_atom": 30, "magnetic_order": "antiferromagnetic"}, "notes_on_the_results": {"notes": ["By Löwdin's projections, Ga's p orbital along the axis of Vzz holds 0.82 electrons, and the two across it 0.82 each on average. These counts move charge from anions to cations, so they compare only between sites with like neighbours, and to about 0.03 electron. In our tests an imbalance of under 0.2 electron followed the gradient poorly.", "At Hf, Mn1, Mn2, Ge1, Ge2 and Ge3, a coarser mesh of k-points may change the gradient by up to a quarter, or by 0.04 × 10²¹ V/m² where it is small."]}, "run_times": {"this_property": ["r²SCAN single point with electric field gradients, 2 runs (26 atoms, spin-polarised): 41 s (192 k-points) and 81 s (400 k-points) on 16 vCPUs (AMD EPYC).", "r²SCAN single point (26 atoms, 300 k-points, spin-polarised): 71 s on 16 vCPUs (AMD EPYC).", "Together these used 51 vCPU-minutes."]}}